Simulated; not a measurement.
{"molecule": "TaH2F2", "what": "How difluorodihydridotantalum ionises, takes up an electron and breaks into ions, in the gas", "formula": "H2F2Ta", "about": "Each species is calculated as one molecule in vacuum, in its lowest form found. Molecules are chosen to fill series, and some have never been made.", "series": ["The ions of MH2F2, in the gas", "The ions of TaHₙF2, in the gas", "The ions of TaH₄₋ₙFₙ, in the gas", "The ions of TaH2Fₙ, in the gas", "Ions by the loss of H from MH2F2, in the gas", "Ions by the loss of H from TaH₄₋ₙFₙ, in the gas", "Ions by the loss of H from TaH2Fₙ, in the gas", "Ions by the loss of F from MH2F2, in the gas", "Ions by the loss of F from TaHₙF2, in the gas", "Ions by the loss of F from TaH₄₋ₙFₙ, in the gas", "Ions by the loss of F from TaH2Fₙ, in the gas"], "method": {"program": "PySCF 2.15.1, with density fitting. Our own code converges most of its orbitals, by direct minimisation, moves the atoms, and does some of its sums in a faster order.", "structures": "Relaxed in ωB97X-D3(BJ) and def2-TZVP (def2-SVP on C and H past 12 atoms), with core potentials beyond Kr, and with diffuse s and p functions for an anion. Differences of its forces gave the harmonic vibrations. Hirshfeld's charges and spins rest on spherical, spin-restricted Hartree–Fock atoms in their ground configurations, with fractional fillings.", "search": "A neutral's shapes, conformers and spins were searched with the learned potential OrbMol-v2, and then with DFT. Each ion was relaxed in its likely spins, first in def2-SVP, from the neutral's structure, from forms that the potential proposed and, with up to 8 atoms, from stretched and bent ones. It's the lowest form that any start reached, even if its bonds changed. Other isomers weren't searched for, and may lie lower.", "energies": "Differences of single points on those structures, with all electrons and scalar relativity (X2C), in x2c-TZVPPall with diffuse s, p and d functions (on H, x2c-TZVPall with a diffuse s). Each electronic state is the lowest found in ωB97X-D3(BJ), and the other methods start from it. Open shells are unrestricted, and so is a singlet where that was found to lower it. The main method is ωB97M-V, whose VV10 term is added after convergence, and B2GP-PLYP is a double hybrid. Each species has the spin that is lowest in ωB97M-V, unless all three other functionals put another lower. PBE0, and r²SCAN more so, tend to spread a hole or an extra electron too widely, which makes such ions too stable. An anion counts only if it holds its electron, in ωB97M-V and at its own structure, since the energy of one that doesn't depends on the basis.", "CCSD(T)": "On BHandHLYP's determinant of the same state, in x2c-QZVPPall with diffuse s to f functions (on H, x2c-TZVPPall with diffuse s and p). The empty orbitals are cut to the natural ones with fillings over about 10⁻⁴, and MP2 adds the rest. The valence is correlated, with the outer core of groups 1 to 12 and the filled d shell of groups 13 and 14. It isn't extrapolated to a complete basis.", "shared_terms": "Every method's value includes the same spin–orbit shift, from two-component X2C with Boettger's screening, in a split-valence basis, with 30% exact and 70% non-collinear Slater exchange, whose spin part is scaled where a transition metal's spin would otherwise change. In tests that scaling itself lowered a state by up to 0.14 eV (2% of an ionisation energy), and which states had it isn't recorded. The shift can also miss much of a degenerate level's lowering, which matters most in small radicals of heavy metals. Adiabatic values and thresholds are for 0 K, with the same unscaled zero-point energies. Vertical ones have none. An affinity is positive where the anion lies below the neutral."}, "checks_against_measurements": ["On 24 measured vertical ionisation energies of transition metals' compounds (d⁰ and d¹⁰ halides and oxides, metallocenes and two carbonyls), ωB97M-V is off by a mean of 0.22 eV (2.3%), which passes the limit of 5% that was set beforehand, as do its trends. It had no case like this one, so this counts as unchecked.", "On 23 measured adiabatic ionisation energies of transition metals' compounds (small oxides, carbonyls, Cp compounds and three monofluorides), ωB97M-V is off by a mean of 0.22 eV (2.9%), which passes the limit of 5% that was set beforehand, as do its trends. It had no case like this one, so this counts as unchecked.", "On 36 measured adiabatic electron affinities of transition metals' compounds (mostly oxides and carbonyls, with only two halides), ωB97M-V is off by a mean of 0.20 eV (9.8%), which passes the limit of 12% that was set beforehand, as do its trends. It had no case like this one, so this counts as unchecked.", "On 14 measured vertical detachment energies (two thirds of them of metal halides' closed-shell anions), ωB97M-V is off by a mean of 0.13 eV (2.7%), but that is too few to judge. It gave no value for 1 more. Its mean signed error is -2.0%, and its largest is 0.22 eV. Its differences between related molecules are 17% off, and 5 of the 5 that are clearly not zero have the right sign. The other methods' mean errors are PBE0-D3(BJ) 11.1% on 14, r²SCAN-D4 15.0% on 14, B2GP-PLYP-D3(BJ) 5.4% on 14, CCSD(T) 1.2% on 14.", "On 16 measured thresholds of dissociative ionisation (of halomethanes, three hydrides and three carbonyls), ωB97M-V is off by a mean of 0.25 eV (2.1%), which passes the limit of 3% that was set beforehand, as do its trends. It had no case like this one, so this counts as unchecked.", "Vertical affinities and the other thresholds have no check of their own."], "check_of_the_search": "120 of these molecules, of up to 25 atoms, were drawn at random and calculated again from other starts, with twice the search. Of 63 main-group ones, 59 kept their ionisation energies and adiabatic affinity within 0.05 eV (about 0.5% of an ionisation energy), and in 1 a value changed by over 0.2 eV or only one search found the ion. Of 57 with a transition metal, 54 kept their ionisation energies and adiabatic affinity within 0.05 eV (about 0.5% of an ionisation energy), and in none a value changed by over 0.2 eV or only one search found the ion.", "check_in_a_second_code": "Psi4 1.11 repeated ωB97M-V's single points for 56 small molecules drawn at random, from its own first guess and with no search for the electronic state. Of 99 adiabatic ionisation energies and affinities, 88 agree within 0.02 eV (about 0.2% of an ionisation energy, or 1% of an affinity), and 9 differ by over 0.1 eV. In 8 of those Psi4's total energies are the higher, as they would be if it stopped in a higher state. The median difference is 0.3 meV. ", "doubts": ["Some of these results are doubtful; see the notes after them."], "ionisation": {"vertical_ionisation_energy": {"eV": {"ωB97M-V": 8.4, "PBE0-D3(BJ)": 8.4, "r²SCAN-D4": 8.35, "B2GP-PLYP-D3(BJ)": 8.32, "CCSD(T)": 8.33}, "agreement": "They agree on its sign, and span 0.08 eV (1% of ωB97M-V's).", "of_which_eV": {"spin–orbit": 0.0}}, "adiabatic_ionisation_energy": {"eV": {"ωB97M-V": 8.08, "PBE0-D3(BJ)": 8.04, "r²SCAN-D4": 7.99, "B2GP-PLYP-D3(BJ)": 8.02, "CCSD(T)": 8.07}, "agreement": "They agree on its sign, and span 0.09 eV (1% of ωB97M-V's).", "of_which_eV": {"zero-point": 0.07, "spin–orbit": -0.03}}, "the_ion's_relaxation_from_the_neutral's_structure_in_ωB97M-V_eV": -0.36, "the_orbital_that_is_emptied_in_ωB97M-V": {"percent_on": {"Ta 5d": 92, "beyond the free atoms' filled and partly filled shells": 4}, "rms_radius_Å": 1.3, "without_that_electron_it_is_a": "singlet"}}, "attachment": {"vertical_electron_affinity": {"eV": {"ωB97M-V": 0.29, "PBE0-D3(BJ)": 0.24, "r²SCAN-D4": 0.19, "B2GP-PLYP-D3(BJ)": 0.23, "CCSD(T)": 0.35}, "agreement": "They agree on its sign, and span 0.16 eV (55% of ωB97M-V's).", "of_which_eV": {"spin–orbit": 0.04}}, "adiabatic_electron_affinity": {"eV": {"ωB97M-V": 0.7, "PBE0-D3(BJ)": 0.6, "r²SCAN-D4": 0.6, "B2GP-PLYP-D3(BJ)": 0.69, "CCSD(T)": 0.79}, "agreement": "They agree on its sign, and span 0.19 eV (27% of ωB97M-V's).", "of_which_eV": {"zero-point": 0.02, "spin–orbit": 0.05}}, "anion's_vertical_detachment_energy": {"eV": {"ωB97M-V": 1.35, "PBE0-D3(BJ)": 1.22, "r²SCAN-D4": 1.15, "B2GP-PLYP-D3(BJ)": 1.3, "CCSD(T)": 1.39}, "agreement": "They agree on its sign, and span 0.24 eV (18% of ωB97M-V's).", "of_which_eV": {"spin–orbit": 0.08}}, "the_ion's_relaxation_from_the_neutral's_structure_in_ωB97M-V_eV": -0.38, "the_extra_electron's_orbital_in_the_relaxed_anion_in_ωB97M-V": {"percent_on": {"Ta 5d": 77, "Ta 6s": 20}, "rms_radius_Å": 1.7, "without_that_electron_it_is_a": "doublet"}}, "breaking": {"a_threshold_is": "The least energy that an electron has to bring, for two parts at rest in their lowest forms. An ion can appear later than that, since no barrier or rate of breaking is calculated, and attachment happens only at the molecule's resonances, which aren't calculated either. A negative threshold means that the step gives out energy. To break a bond into neutrals or an ion pair, an electron usually has to excite the molecule first, which can take several eV more than the energy given. Only the breaks that are listed were calculated, and another, such as one within a ligand or the loss of H2 or HX, may need less.", "breaks": [{"parts": [{"species": "TaHF2", "name": "difluorohydridotantalum", "spins": {"TaHF2": "triplet", "TaHF2⁺": "doublet", "TaHF2⁻": "doublet"}, "in_ωB97M-V_eV": {"adiabatic ionisation energy": 8.12, "adiabatic electron affinity": 0.84}}, {"species": "H", "name": "hydrogen atom", "spins": {"H": "doublet", "H⁺": "singlet", "H⁻": "singlet"}, "in_ωB97M-V_eV": {"adiabatic ionisation energy": 13.45, "adiabatic electron affinity": 0.76}}], "thresholds": [{"bond dissociation energy at 0 K": "TaH2F2 → TaHF2 + H", "eV": {"ωB97M-V": 3.09, "PBE0-D3(BJ)": 2.93, "r²SCAN-D4": 2.99, "B2GP-PLYP-D3(BJ)": 2.99, "CCSD(T)": 3.04}, "agreement": "They agree on its sign, and span 0.16 eV (5% of ωB97M-V's).", "of_which_eV": {"zero-point": -0.18, "spin–orbit": 0.0}}, {"dissociative ionisation": "e⁻ + TaH2F2 → TaHF2⁺ + H + 2 e⁻", "eV": {"ωB97M-V": 11.21, "PBE0-D3(BJ)": 11.09, "r²SCAN-D4": 11.1, "B2GP-PLYP-D3(BJ)": 11.09, "CCSD(T)": 11.2}, "agreement": "They agree on its sign, and span 0.12 eV (1% of ωB97M-V's).", "of_which_eV": {"zero-point": -0.15, "spin–orbit": -0.05}, "dissociation_energy_of_TaH2F2⁺_into_these_in_ωB97M-V_eV": 3.12}, {"dissociative ionisation": "e⁻ + TaH2F2 → TaHF2 + H⁺ + 2 e⁻", "eV": {"ωB97M-V": 16.54, "PBE0-D3(BJ)": 16.57, "r²SCAN-D4": 16.6, "B2GP-PLYP-D3(BJ)": 16.57, "CCSD(T)": 16.64}, "agreement": "They agree on its sign, and span 0.10 eV (1% of ωB97M-V's).", "of_which_eV": {"zero-point": -0.18, "spin–orbit": 0.0}, "dissociation_energy_of_TaH2F2⁺_into_these_in_ωB97M-V_eV": 8.46}, {"dissociative attachment": "e⁻ + TaH2F2 → TaHF2⁻ + H", "eV": {"ωB97M-V": 2.25, "PBE0-D3(BJ)": 2.19, "r²SCAN-D4": 2.25, "B2GP-PLYP-D3(BJ)": 2.15, "CCSD(T)": 2.08}, "agreement": "They agree on its sign, and span 0.17 eV (8% of ωB97M-V's).", "of_which_eV": {"zero-point": -0.22, "spin–orbit": 0.0}, "dissociation_energy_of_TaH2F2⁻_into_these_in_ωB97M-V_eV": 2.94}, {"dissociative attachment": "e⁻ + TaH2F2 → TaHF2 + H⁻", "eV": {"ωB97M-V": 2.33, "PBE0-D3(BJ)": 2.34, "r²SCAN-D4": 2.31, "B2GP-PLYP-D3(BJ)": 2.48, "CCSD(T)": 2.32}, "agreement": "They agree on its sign, and span 0.17 eV (7% of ωB97M-V's).", "of_which_eV": {"zero-point": -0.18, "spin–orbit": 0.0}, "dissociation_energy_of_TaH2F2⁻_into_these_in_ωB97M-V_eV": 3.02}, {"ion pair": "e⁻ + TaH2F2 → TaHF2⁺ + H⁻ + e⁻", "eV": {"ωB97M-V": 10.44, "PBE0-D3(BJ)": 10.51, "r²SCAN-D4": 10.42, "B2GP-PLYP-D3(BJ)": 10.59, "CCSD(T)": 10.48}, "agreement": "They agree on its sign, and span 0.17 eV (2% of ωB97M-V's).", "of_which_eV": {"zero-point": -0.15, "spin–orbit": -0.05}}]}, {"parts": [{"species": "TaH2F", "name": "fluorodihydridotantalum", "spins": {"TaH2F": "triplet", "TaH2F⁺": "doublet", "TaH2F⁻": "quartet"}, "in_ωB97M-V_eV": {"adiabatic ionisation energy": 7.89, "adiabatic electron affinity": 0.64}}, {"species": "F", "name": "fluorine atom", "spins": {"F": "doublet", "F⁺": "triplet", "F⁻": "singlet"}, "in_ωB97M-V_eV": {"adiabatic ionisation energy": 17.43, "adiabatic electron affinity": 3.34}}], "thresholds": [{"bond dissociation energy at 0 K": "TaH2F2 → TaH2F + F", "eV": {"ωB97M-V": 6.67, "PBE0-D3(BJ)": 6.52, "r²SCAN-D4": 6.7, "B2GP-PLYP-D3(BJ)": 6.69, "CCSD(T)": 6.68}, "agreement": "They agree on its sign, and span 0.18 eV (3% of ωB97M-V's).", "of_which_eV": {"zero-point": -0.09, "spin–orbit": -0.01}}, {"dissociative ionisation": "e⁻ + TaH2F2 → TaH2F⁺ + F + 2 e⁻", "eV": {"ωB97M-V": 14.56, "PBE0-D3(BJ)": 14.45, "r²SCAN-D4": 14.6, "B2GP-PLYP-D3(BJ)": 14.55, "CCSD(T)": 14.59}, "agreement": "They agree on its sign, and span 0.15 eV (1% of ωB97M-V's).", "of_which_eV": {"zero-point": -0.04, "spin–orbit": -0.03}, "dissociation_energy_of_TaH2F2⁺_into_these_in_ωB97M-V_eV": 6.48}, {"dissociative ionisation": "e⁻ + TaH2F2 → TaH2F + F⁺ + 2 e⁻", "eV": {"ωB97M-V": 24.1, "PBE0-D3(BJ)": 23.95, "r²SCAN-D4": 24.23, "B2GP-PLYP-D3(BJ)": 24.05, "CCSD(T)": 24.0}, "agreement": "They agree on its sign, and span 0.28 eV (1% of ωB97M-V's).", "of_which_eV": {"zero-point": -0.09, "spin–orbit": -0.01}, "dissociation_energy_of_TaH2F2⁺_into_these_in_ωB97M-V_eV": 16.02}, {"dissociative attachment": "e⁻ + TaH2F2 → TaH2F⁻ + F", "eV": {"ωB97M-V": 6.03, "PBE0-D3(BJ)": 5.81, "r²SCAN-D4": 5.97, "B2GP-PLYP-D3(BJ)": 6.12, "CCSD(T)": 6.0}, "agreement": "They agree on its sign, and span 0.31 eV (5% of ωB97M-V's).", "of_which_eV": {"zero-point": -0.15, "spin–orbit": 0.01}, "dissociation_energy_of_TaH2F2⁻_into_these_in_ωB97M-V_eV": 6.73}, {"dissociative attachment": "e⁻ + TaH2F2 → TaH2F + F⁻", "eV": {"ωB97M-V": 3.34, "PBE0-D3(BJ)": 3.3, "r²SCAN-D4": 3.42, "B2GP-PLYP-D3(BJ)": 3.33, "CCSD(T)": 3.33}, "agreement": "They agree on its sign, and span 0.12 eV (4% of ωB97M-V's).", "of_which_eV": {"zero-point": -0.09, "spin–orbit": -0.01}, "dissociation_energy_of_TaH2F2⁻_into_these_in_ωB97M-V_eV": 4.03}, {"ion pair": "e⁻ + TaH2F2 → TaH2F⁺ + F⁻ + e⁻", "eV": {"ωB97M-V": 11.23, "PBE0-D3(BJ)": 11.23, "r²SCAN-D4": 11.32, "B2GP-PLYP-D3(BJ)": 11.2, "CCSD(T)": 11.25}, "agreement": "They agree on its sign, and span 0.12 eV (1% of ωB97M-V's).", "of_which_eV": {"zero-point": -0.04, "spin–orbit": -0.03}}]}], "notes": ["In ωB97M-V the lowest dissociative ionisation here is e⁻ + TaH2F2 → TaHF2⁺ + H + 2 e⁻, at 11.21 eV. It's the lowest in the other methods too.", "In ωB97M-V the lowest dissociative attachment here is e⁻ + TaH2F2 → TaHF2⁻ + H, at 2.25 eV. It's the lowest in the other methods too."]}, "structures": [{"species": "TaH2F2", "spin": "doublet", "⟨S²⟩_in_ωB97M-V": 0.75, "starts_relaxed": {"by the learned potential": 16, "by DFT": 5}, "in_ωB97X-D3(BJ)": {"parts": [{"part": "Ta", "count": 1, "Hirshfeld_charge_e": 0.69, "Hirshfeld_spin": 0.92}, {"part": "H", "count": 2, "distances_Å": {"Ta–H": 1.751}, "Hirshfeld_charge_e": -0.13, "Hirshfeld_spin": 0.03}, {"part": "F", "count": 2, "distances_Å": {"Ta–F": 1.864}, "Hirshfeld_charge_e": -0.22, "Hirshfeld_spin": 0.01}], "angles_degrees": {"F–Ta–F": [134], "F–Ta–H": [105], "H–Ta–H": [96]}, "zero_point_energy_eV": 0.442, "harmonic_wavenumbers_cm⁻¹": "130 240 333 553 584 691 721 1922 1960", "atoms_Å": "Ta 0.000 0.000 0.000; H 0.121 -1.649 -0.577; H -1.734 -0.027 0.245; F 0.259 1.066 -1.507; F 0.739 -0.025 1.712"}}, {"species": "TaH2F2⁺", "spin": "singlet", "spins_relaxed": ["singlet", "triplet"], "starts_relaxed": {"by the learned potential": 26, "by DFT": 10}, "in_ωB97X-D3(BJ)": {"parts": [{"part": "Ta", "count": 1, "Hirshfeld_charge_e": 1.24}, {"part": "H", "count": 2, "distances_Å": {"Ta–H": 1.735}, "Hirshfeld_charge_e": -0.03}, {"part": "F", "count": 2, "distances_Å": {"Ta–F": 1.795}, "Hirshfeld_charge_e": -0.09}], "angles_degrees": {"F–Ta–F": [115], "F–Ta–H": [108], "H–Ta–H": [111]}, "zero_point_energy_eV": 0.509, "harmonic_wavenumbers_cm⁻¹": "178 351 587 627 720 815 823 2055 2061", "atoms_Å": "Ta 0.000 0.000 0.000; H 0.376 -1.592 -0.578; H -1.701 0.166 0.297; F 0.444 1.169 -1.288; F 0.854 0.233 1.562"}}, {"species": "TaH2F2⁻", "spin": "singlet", "spins_relaxed": ["singlet", "triplet"], "electronic_energies_of_other_low_spins_over_this_one_eV": {"triplet": {"ωB97M-V": 0.14, "PBE0-D3(BJ)": 0.06, "r²SCAN-D4": 0.07, "B2GP-PLYP-D3(BJ)": 0.19}}, "starts_relaxed": {"by the learned potential": 44, "by DFT": 19}, "in_ωB97X-D3(BJ)": {"parts": [{"part": "Ta", "count": 1, "Hirshfeld_charge_e": 0.04}, {"part": "H", "count": 2, "distances_Å": {"Ta–H": 1.818}, "Hirshfeld_charge_e": -0.21}, {"part": "F", "count": 2, "distances_Å": {"Ta–F": 1.917}, "Hirshfeld_charge_e": -0.3}], "angles_degrees": {"F–Ta–F": [167], "F–Ta–H": [92, 93], "H–Ta–H": [134]}, "zero_point_energy_eV": 0.418, "harmonic_wavenumbers_cm⁻¹": "127 145 573 587 602 657 681 1656 1723", "atoms_Å": "Ta 0.000 0.000 0.000; H 0.677 -1.551 -0.663; H -1.667 0.548 0.478; F -0.150 0.779 -1.745; F 0.456 -0.473 1.801"}}], "notes_on_the_results": {"doubts": ["The triplet of TaH2F2⁻ lies too close to its singlet to be sure of its spin.", "The singlet of TaHF2 lies too close to its triplet to be sure of its spin.", "The doublet of TaH2F⁻ lies too close to its quartet to be sure of its spin."]}, "run_times": ["search over shapes, conformers and spins, with the learned potential OrbMol-v2, 3 runs (4 to 5 atoms): 11 to 14 s each on 4 vCPUs (AMD EPYC, Intel Xeon).", "ωB97X-D3(BJ) relaxations of a neutral species, with its vibrations, and its single points in four functionals and with spin–orbit coupling, and its ions at that structure, its Hartree–Fock orbitals and its dipole in small fields, in PySCF, 5 runs (1 to 5 atoms): 6 to 527 s each on 4 vCPUs (AMD EPYC).", "CCSD(T) in a quadruple-zeta basis, in PySCF, 15 runs (4 to 5 atoms): 63 to 352 s each on 8 vCPUs (AMD EPYC, Intel Xeon).", "search over the ions' shapes, conformers and spins, with the learned potential OrbMol-v2, 3 runs (4 to 5 atoms): 15 to 21 s each on 4 vCPUs (AMD EPYC, Intel Xeon).", "ωB97X-D3(BJ) relaxations of a cation, with its vibrations, and its single points in four functionals and with spin–orbit coupling, in PySCF, 5 runs (1 to 5 atoms): 4 to 286 s each on 4 vCPUs (AMD EPYC).", "ωB97X-D3(BJ) relaxations of an anion, with its vibrations, and its single points in four functionals and with spin–orbit coupling, in PySCF, 5 runs (1 to 5 atoms): 4 to 684 s each on 4 vCPUs (AMD EPYC).", "CCSD(T) in a quadruple-zeta basis, in PySCF, 6 runs (1 atoms): 4 to 8 s each on 4 vCPUs (AMD EPYC)."]}